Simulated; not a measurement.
{"formula": "Ti3Ag", "space_group": "Pm-3n", "property": "plasma frequency and Fermi velocity", "method": {"name": "r²SCAN", "program": "The DFT code and BoltzTraP2 26.3.1", "known_error": "In our tests on 28 metals, its plasma frequencies missed the measured ones by 13% in the median and were mostly too high, most of all in the magnets Fe and FeSn, at 1.7 and 2.6 times the measured."}, "notes": ["BoltzTraP2 interpolated the bands from 980 irreducible k-points. The sums over the Fermi surface are at 300 K, without spin–orbit coupling, averaged over magnetic domains. The plasma frequency is Drude's, unscreened. All electrons are taken to have one mean free path λ, which isn't calculated. Correlations that make electrons heavier are left out.", "These are the figures of the magnetic order that is given, and can change much with that order."], "caution": "The crystal's structure or ground state is in some doubt; see the notes after the results.", "structure": {"cell": {"a": 5.127}, "sites": [["Ti", "6c", 0.25, 0, 0.5], ["Ag", "2a", 0, 0, 0]], "relaxed_in": "r²SCAN", "starting_structure": "a calculated one from the Alexandria database"}, "values": {"plasma_frequency_eV": 2.17, "rms_fermi_velocity_1e5_m_per_s": 1.66, "resistivity_times_mean_free_path_1e-16_ohm_m2": 18.5}, "ground_state": {"method": "r²SCAN", "program": "dft", "energy_above_hull_meV_per_atom": 58, "magnetic_order": "antiferromagnetic"}, "notes_on_the_results": {"notes": ["On their own k-mesh, these sums have 1.09 states per eV and atom at the Fermi level.", "The remaining notes are on the crystal's structure and ground state.", "DFT often gives a metal weak moments that the real one lacks, so this one's may not be real.", "In its magnetic order, a distortion shifts atoms by up to 0.02 Å, which is averaged out in the structure that is given."]}, "run_times": {"this_property": ["r²SCAN single point with band energies, 8 runs (16 atoms, 7×7×7 k-mesh, spin-polarised): from 45 s (bands at 490 k-points) to 3.0 min (bands at 320 k-points) on 16 vCPUs, summing to 12 min.", "BoltzTraP2, band interpolation and Boltzmann transport, 4 runs (16 atoms): from 7 s (22 bands, 371 irreducible k-points) to 11 s (22 bands, 980 irreducible k-points) on 4 vCPUs (AMD EPYC), summing to 34 s.", "Together these used 3.2 vCPU-hours."]}}